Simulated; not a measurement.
{"formula": "GeTe2", "space_group": "I-42d", "property": "thermal expansion", "method": {"name": "the quasi-harmonic approximation to first order (Grüneisen's relation), by finite displacements in r²SCAN+rVV10", "program": "The DFT code for the forces and stresses, with our own scripts for the phonons and their sums", "known_error": "In our test of r²SCAN on 31 insulators without moments, mostly simple and all bonded in three dimensions, the mean coefficient near 300 K was typically 9% from the measured one, and nine in ten were within 20%, while the seven whose axes were compared, all uniaxial, were typically 1 × 10⁻⁶/K off along an axis and 4 at worst, which a crystal that expands more may exceed."}, "notes": ["The phonons are frozen waves at 3 special wavevectors, in supercells of up to 24 atoms, with the crystal pulled and pushed by up to 0.8%.", "The modes and the stiffness are kept as at 0 K, so above 300 K a real crystal's coefficient usually rises further than these do.", "The full quasi-harmonic approximation, which lets the crystal soften as it swells, tends to overshoot in insulators. Here the full approximation takes each frequency as a straight line in the strain. In our test on seven cubic crystals, a fifth to a third of its rise over the first-order value came from that simplification.", "The listed modes are at the volume of 0 K, and their Grüneisen parameters are for pressure from all sides. A single mode's is less sure than a group's, above all at a low frequency.", "Left out are defects, melting and other changes of phase, and any anharmonicity beyond the modes' shift with strain.", "A mean coefficient is over the directions, and at one temperature unless a range is named. The bulk moduli are Reuss's bound. Those at 0 and 300 K are the static lattice's at those temperatures' volumes, so they have only the softening that comes from swelling. The modes are grouped by frequency, and their Grüneisen parameters are weighted by heat capacity. Those, the thermal pressures and any compliances are at the volume of 0 K with zero-point motion, and the mean coefficient is the thermal pressure over three times the modulus there.", "Wavevectors q are in the reciprocal axes of the conventional cell.", "The values leave out spin–orbit coupling.", "The remaining notes are on the crystal's structure and ground state.", "With spin–orbit coupling a gap in r²SCAN+rVV10 is usually too narrow, so it needn't be nearer the real one than the gap without."], "caution": "The crystal's structure or ground state is in some doubt; see the notes after the results.", "structure": {"cell": {"a": 6.147, "c": 10.747}, "sites": [["Ge", "4a", 0, 0, 0], ["Te", "8d", 0.2611, 0.25, 0.125]], "relaxed_in": "r²SCAN+rVV10", "starting_structure": "a calculated one from the Alexandria database"}, "values": {"mean_linear_expansion_at_300_K_1e-6_per_K": 9.8, "expansion_by_axis_at_300_K_1e-6_per_K": {"a": 8.3, "b": 8.3, "c": 12.7}, "thermal_pressure_by_axis_at_300_K_MPa_per_K": {"a": 0.55, "b": 0.55, "c": 0.79}, "compliances_at_0_K_per_TPa": {"S11 + S12": 197.4, "S13": -126.2, "S33": 191.1}, "mean_linear_expansion_by_temperature_1e-6_per_K": {"100 K": 9.3, "200 K": 9.7, "300 K": 9.8, "400 K": 9.8, "500 K": 9.8, "700 K": 9.9, "1000 K": 9.9, "1300 K": 9.9}, "mean_linear_expansion_from_300_to_1000_K_1e-6_per_K": 9.9, "fully_quasi_harmonic_expansion_at_300_K_1e-6_per_K": 11.1, "mean_gruneisen_parameter_at_300_K": 0.31, "mean_frequency_by_third_of_the_modes_cm-1": {"lowest": 40, "middle": 97, "highest": 224}, "gruneisen_parameter_by_third_of_the_modes": {"lowest": 0.8, "middle": 0.1, "highest": 0.1}, "part_of_mean_expansion_by_third_of_the_modes_1e-6_per_K": {"lowest": 8.3, "middle": 0.9, "highest": 0.6}, "thermal_pressure_at_300_K_MPa_per_K": 0.36, "zero_point_swelling_percent_of_volume": 0.1, "volume_at_300_K_Å3_per_atom": 34.14, "density_at_300_K_g_per_cm3": 5.31, "static_bulk_modulus_GPa": 12, "bulk_modulus_at_0_K_GPa": 12, "bulk_modulus_at_300_K_GPa": 11, "heat_capacity_at_constant_pressure_at_300_K_J_per_K_mol_atoms": 24.1, "specific_heat_at_300_K_J_per_g_K": 0.22, "calculated_wavevectors": [{"at": "q = (1/4, 0, 1/4)", "percent_of_zone": 25.0, "modes_as_cm-1_and_gruneisen_parameter": [[18, 3.4], [22, 3.2], [37, -0.5], [38, -0.6], [40, 1.7], [56, 0.1], [69, -0.1], [73, 0.2], [80, 0.3], [103, -0.2], [128, 0.3], [139, 0.1], [201, 0.28], [214, 0.32], [215, -0.03], [225, -0.12], [239, -0.06], [244, -0.08]]}, {"at": "q = (1/4, 0, 3/4)", "percent_of_zone": 25.0, "modes_as_cm-1_and_gruneisen_parameter": [[30, 0.7], [37, 1.2], [39, 0.0], [41, 0.5], [53, -0.1], [58, 0.2], [62, 0.7], [69, 0.0], [74, -0.3], [90, -0.2], [134, 0.2], [138, 0.1], [204, 0.23], [211, 0.31], [213, 0.01], [222, 0.04], [247, -0.09], [252, -0.06]]}, {"at": "q = (1/2, 1/4, 1/4)", "percent_of_zone": 50.0, "modes_as_cm-1_and_gruneisen_parameter": [[28, 0.8], [35, 0.2], [37, 1.3], [45, 0.3], [46, 1.0], [54, 0.4], [60, 0.1], [70, 0.4], [86, 0.0], [97, -0.2], [133, 0.2], [137, 0.0], [202, 0.27], [208, 0.29], [222, 0.01], [233, -0.1], [236, -0.05], [244, -0.07]]}]}, "ground_state": {"method": "r²SCAN+rVV10", "program": "dft", "energy_above_hull_meV_per_atom": 25, "magnetic_order": "none"}, "notes_on_the_results": {"notes": ["As a check, another set that samples the zone more coarsely (3 special wavevectors, in supercells of up to 24 atoms) gives a mean coefficient of 9.7 × 10⁻⁶/K and a mean Grüneisen parameter of 0.30, both at 300 K. Along an axis the two sets' coefficients differ by up to 2.6 × 10⁻⁶/K. Both sets were chosen by the learned potential PET-OMAD, which gives 0.2 × 10⁻⁶/K for the mean coefficient at 300 K, on a structure that the potential relaxed and DFT didn't.", "In the coarser set of wavevectors, the Grüneisen parameters of the groups of modes differ by up to 0.02, and their mean frequencies by up to 1%.", "Modes with a negative Grüneisen parameter cancel 13% of what the rest adds to the mean coefficient. In the coarser set that share is 21%.", "In DFT the crystal has no imaginary mode at the wavevectors that were calculated for these numbers, near the volume that zero-point motion gives it. It is stable throughout the zone in the learned potential PET-OMAD, on a structure that the potential relaxed and DFT didn't. But in the learned potentials PET-MAD and PET-OMat, which relax the structure in place of DFT, the crystal gives way to a deformation that keeps its symmetry. None of the distortions that DFT tried, which a separate search in learned potentials chose and which were frozen in with nothing relaxed, lowers its energy by as much as 0.3 meV per atom. If it has a very soft mode after all, so few wavevectors miss what that adds.", "A separate calculation of its harmonic spectrum, by frozen waves, found no imaginary mode at its own wavevectors.", "The remaining notes are on the crystal's structure and ground state.", "In r²SCAN+rVV10, a gap as narrow as this crystal's is often half the real one, or less."]}, "run_times": {"this_property": ["The learned potential PET-OMAD, relaxation, and quasi-harmonic phonons in supercells (6-atom unit cell): 47 s on 4 vCPUs (Intel Xeon).", "The learned potential PET-MAD, relaxation and elastic constants (6 atoms): 13 s on 4 vCPUs (Intel Xeon).", "The learned potential PET-OMat, relaxation and elastic constants (6 atoms): 8 s on 4 vCPUs (Intel Xeon).", "The learned potential PET-MAD, search for soft phonons and shears in small supercells, with nothing relaxed (6-atom unit cell, 18 irreducible q-points): 37 s on 4 vCPUs (AMD EPYC).", "The learned potential PET-OMat, search for soft phonons and shears in small supercells, with nothing relaxed (6-atom unit cell, 18 irreducible q-points): 34 s on 4 vCPUs (AMD EPYC).", "r²SCAN+rVV10 single point, 2 runs: 16 s (18 atoms, 72 k-points) and 21 s (24 atoms, 48 k-points) on 16 vCPUs (Intel Xeon).", "r²SCAN+rVV10 single point, 227 runs: from 28 s (24 atoms, 48 k-points) to 2.9 min (24 atoms, 72 k-points) on 16 vCPUs, summing to 6.1 h.", "r²SCAN+rVV10 single point, 14 runs (6 atoms): from 12 s (245 k-points) to 20 s (200 k-points) on 4 vCPUs (Intel Xeon), summing to 3.7 min.", "Together these used 98 vCPU-hours."]}}